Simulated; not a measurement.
{"formula": "RbGdHgS3", "space_group": "Cmcm", "property": "effective masses", "method": {"name": "r²SCAN+rVV10 without spin–orbit coupling or phonons, as the bare bands' conductivity masses, averaged over each edge's carriers at 300 K", "program": "The DFT code and BoltzTraP2 26.3.1", "known_error": "We have no test on magnets, whose masses depend strongly on the functional."}, "notes": ["A carrier's mass is the harmonic mean over directions.", "The distance to the next band is the least at one k-point, among the states within 0.1 eV of the edge.", "Spin–orbit coupling on its heavy atoms can change the masses markedly.", "The moments are held in their order, which a real crystal may have lost at 300 K. Another order, even of nearly the same energy, can halve or double a heavy mass.", "The remaining notes are on the crystal's structure and ground state.", "The gap in r²SCAN+rVV10 is typically 20 to 30% too narrow, by our tests.", "r²SCAN+rVV10 can choose the wrong magnetic order, or give one to a crystal that really has none."], "values": {"electron_mass_mₑ": 0.37, "electron_masses_by_direction_mₑ": {"along c": 0.31, "along a": 0.32, "along b": 0.56}, "electron_density_of_states_mass_mₑ": 0.37, "effective_density_of_conduction_states_at_300_K_per_cm3": 5.6e+18, "distance_to_the_next_conduction_band_of_its_spin_eV": 0.54, "hole_mass_mₑ": 1.6, "hole_masses_by_direction_mₑ": {"along b": 1.2, "along a": 1.4, "along c": 2.6}, "hole_density_of_states_mass_mₑ": 2.6, "effective_density_of_valence_states_at_300_K_per_cm3": 1.1e+20, "distance_to_the_next_valence_band_of_its_spin_eV": 0.0}, "structure": {"cell": {"a": 4.13, "b": 14.609, "c": 10.701}, "sites": [["Rb", "4c", 0, 0.2624, 0.25], ["Gd", "4a", 0, 0, 0], ["Hg", "4c", 0, 0.5536, 0.25], ["S", "4c", 0, 0.9399, 0.25], ["S", "8f", 0, 0.3737, 0.5425]], "relaxed_in": "r²SCAN+rVV10", "starting_structure": "a calculated one, made by putting other elements into a structure from the Materials Project or the Crystallography Open Database and relaxing it with the learned potential PET-OMat"}, "ground_state": {"method": "r²SCAN+rVV10", "program": "dft", "energy_above_hull_meV_per_atom": 24, "magnetic_order": "antiferromagnetic"}, "notes_on_the_results": {"notes": ["The magnetic cell is twice as large as the crystal's primitive cell. That folds the bands, so the next band can be the same one, brought from another wavevector."]}, "run_times": {"this_property": ["r²SCAN+rVV10 single point with band energies, 6 runs (24 atoms, 72 k-points, spin-polarised): from 64 s (bands at 32 k-points) to 4.7 min (bands at 320 k-points) on 16 vCPUs (Intel Xeon), summing to 17 min.", "BoltzTraP2, band interpolation and Boltzmann transport (24 atoms, 14 bands, 673 irreducible k-points): 26 s on 4 vCPUs (AMD EPYC).", "Together these used 4.5 vCPU-hours."]}}